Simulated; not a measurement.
{"formula": "SrMg4Zn", "space_group": "Pmma", "property": "optical response and colour of a metal", "method": {"name": "r²SCAN", "program": "dft", "known_error": "In our tests on 21 metals, its reflectance near 633 nm missed the measured one by 4 percentage points in the median, but by 19 to 28 in copper, TiN and AuAl₂, and in an earlier test by 38 in VN."}, "notes": ["The spectrum is that of independent particles, without local fields or spin–orbit coupling. The free electrons' damping isn't calculated, but taken as 0.1 eV. The transitions between bands are smeared by 0.1 eV, and their lifetimes, which would smooth peaks and dips, are left out.", "A reflectance is a flat surface's at normal incidence, and the colour is that of its mirror reflection in daylight. They and ε are means over polarisations. The film is free-standing and has that mean ε, and the sunlight is AM1.5G. The sphere is far smaller than the wavelength, and a value for a range is a mean over photon energy.", "The lowest plasmon is taken as the first energy at which ε₁ rises through zero with an ε₂ under 2, or under 5 if that zero is sharp. The strongest peak of energy loss can lie far higher. Over 8 eV ε₁ often grazes zero, so the plasmon can be many eV wide, and another zero could have counted. Its energy hasn't been tested against measurement."], "values": {"unscreened_plasma_energy_of_free_electrons_eV": 4.45, "least_unscreened_plasma_energy_over_polarisations_eV": 3.18, "polarisation_of_plasmon_and_onset": "along b", "lowest_plasmon_eV": 10.31, "interband_onset_eV": null, "reflectance_percent": {"450 nm": 77, "550 nm": 76, "633 nm": 75, "650 nm": 74}, "permittivity_at_633_nm": {"ε1": -20, "ε2": 21}, "interband_ε2": {"0.5 eV": 52, "0.75 eV": 36, "1 eV": 39, "1.25 eV": 42, "1.5 eV": 38, "2 eV": 20, "3 eV": 5.3, "5 eV": 1.6}, "plasmonic_quality_−ε1/ε2_at_633_nm": 0.93, "colour_CIELAB": {"L*": 90, "a*": 0, "b*": -1, "C*": 1}, "sunlight_absorbed_by_an_opaque_piece_percent": 27, "daylight_through_a_10_nm_film_percent": 22, "width_of_hyperbolic_range_eV": 0.0, "absorption_of_a_small_sphere_in_water_um2_per_um3": {"400 to 700 nm": 13, "700 to 1350 nm": 3.5}, "mean_interband_ε2_from_800_to_2500_nm": 40}, "structure": {"cell": {"a": 8.568, "b": 4.479, "c": 7.977}, "sites": [["Sr", "2e", 0.25, 0, 0.3949], ["Mg", "2a", 0, 0, 0], ["Mg", "2f", 0.25, 0.5, 0.0422], ["Mg", "4j", 0.0643, 0.5, 0.706], ["Zn", "2e", 0.25, 0, 0.7969]], "relaxed_in": "r²SCAN", "starting_structure": "a calculated one from the Alexandria database"}, "ground_state": {"method": "r²SCAN", "program": "dft", "energy_above_hull_meV_per_atom": 9, "magnetic_order": "none"}, "notes_on_the_results": {"notes": ["The free electrons' plasma energy is 4.45 eV (4.7 along a, 5.2 along b and 3.2 along c). The plasmon is given for light polarised along b, where the crystal conducts best. With the transitions between bands, the lowest plasmon lies at 10.31 eV, where that polarisation's ε₁ rises through zero and ε₂, with the free electrons' part, is 0.21.", "For light polarised along b, the ε₂ of the transitions between bands is already over 1 at 0.3 eV, the lowest energy that is looked at, so no onset is given. A clear window, in which it stays under 1 just above the plasmon, is looked for only where the plasmon lies under 5 eV.", "At 633 nm, depending on the polarisation, it reflects 78% along a, 76% along b and 70% along c, a contrast of 7 points by the unrounded values.", "The absorption of a small sphere of it in water has no strong, clear peak between 0.5 and 5 eV, but rises to 314 μm² per μm³ by 5 eV. The sphere's plasmon needs ε₁ near −3.5 and a small ε₂.", "From 0.51 eV to 0.87 eV, ε₁ is negative for one polarisation and positive for another. But to count as hyperbolic it has to be larger in size than ε₂ in both, and no such range is 0.05 eV wide. Within that stretch it comes nearest at 0.60 eV, where ε is −68 + 44i along a, −78 + 44i along b and 6.9 + 63i along c."]}, "run_times": {"this_property": ["r²SCAN single point with independent-particle optics (12 atoms, 224 k-points, 112-point k-mesh for the optics, 159 bands, k·p interpolation between the k-points): 2.4 min on 4 vCPUs (AMD EPYC)."]}}